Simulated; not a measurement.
{"formula": "CsRbNaCl3", "space_group": "P2_1/m", "property": "relaxed structure and formation energy", "method": {"name": "r²SCAN+rVV10", "program": "dft"}, "notes": ["A learned potential took the relaxation's first steps, and DFT finished it. No distortion of lower symmetry was looked for, except any that an order of spins or orbitals brings, so the crystal may be unstable against one.", "The hull is built from a list of measured and predicted phases of these elements, in the same method. Most of those were relaxed by a learned potential and then loosely by DFT, which in a few left the potential's cell as it was.", "A label such as Cl1 counts that element's sites, in the structure's order.", "The formation energy is relative to bcc Cs, bcc Rb, bcc Na and Cl₂ molecules.", "Our list of phases has no other structure of this formula, so none was compared.", "The gap of a halide in r²SCAN+rVV10 is typically 25 to 35% too narrow, by our tests."], "caution": "Some of these results are doubtful; see the notes after them.", "values": {"formation_energy_eV_per_atom": -2.22, "energy_above_hull_meV_per_atom": 36, "cohesive_energy_eV_per_atom": 3.33, "band_gap_eV": 5.19, "gap_is_direct": true, "least_direct_gap_eV": 5.19, "density_g_per_cm3": 2.96, "volume_Å3_per_atom": 32.51, "magnetic_order": "none", "dimensions_of_bonding": 3, "is_polar": false, "nearest_neighbours_Å": {"Na–Cl": 2.71, "Rb–Cl": 3.24, "Cs–Cl": 3.44}, "neighbours": {"Cs": "7 Cl at 3.44 to 3.57 Å", "Rb": "6 Cl (1 at 3.24, 2 at 3.25 and 3 at 3.26 Å) [RbCl₆ trigonal prism]", "Na": "5 Cl at 2.71 to 2.85 Å [NaCl₅ trigonal bipyramid]", "Cl1": "1 Na at 2.71 Å, 3 Rb (1 at 3.24 and 2 at 3.26 Å) and 2 Cs at 3.45 Å", "Cl2": "1 Na at 2.80 Å, 3 Rb (2 at 3.25 and 1 at 3.26 Å) and 2 Cs at 3.44 Å", "Cl3": "3 Na (2 at 2.73 and 1 at 2.85 Å) and 3 Cs (1 at 3.54 and 2 at 3.57 Å)"}, "lowest_mixture_of_other_formulas": [{"formula": "CsCl", "space_group": "Pm-3m", "share_of_atoms": 0.333, "formation_energy_eV_per_atom": -2.341, "structure_is_from": "the Materials Project"}, {"formula": "NaCl", "space_group": "Fm-3m", "share_of_atoms": 0.333, "formation_energy_eV_per_atom": -2.147, "structure_is_from": "the Materials Project"}, {"formula": "RbCl", "space_group": "Pm-3m", "share_of_atoms": 0.333, "formation_energy_eV_per_atom": -2.282, "structure_is_from": "the Materials Project"}], "energy_above_that_mixture_meV_per_atom": 36}, "structure": {"cell": {"a": 7.824, "b": 4.567, "c": 11.181, "beta": 102.44}, "sites": [["Cs", "2e", 0.3459, 0.25, 0.3254], ["Rb", "2e", 0.7613, 0.25, 0.0553], ["Na", "2e", 0.1241, 0.25, 0.6389], ["Cl", "2e", -0.0447, 0.25, 0.8265], ["Cl", "2e", 0.4362, 0.25, 0.8171], ["Cl", "2e", 0.7947, 0.25, 0.4702]], "relaxed_in": "r²SCAN+rVV10", "before_relaxation": {"source": "a calculated one from the Alexandria database", "space_group": "P2_1/m", "cell": {"a": 9.817, "b": 4.787, "c": 10.554, "beta": 99.43}, "sites": [["Cs", "2e", 0.1744, 0.25, 0.1914], ["Rb", "2e", 0.6481, 0.25, 0.1582], ["Na", "2e", 0.1, 0.25, 0.5988], ["Cl", "2e", 0.1075, 0.25, 0.8493], ["Cl", "2e", 0.5807, 0.25, 0.845], ["Cl", "2e", 0.8297, 0.25, 0.4872]]}}, "notes_on_the_results": {"notes": ["The crystal's relaxation moved far from the starting structure.", "Through its 5 Cl, Na shares edges with 2 Na, and corners with 2 Na (Na–Cl–Na 114°). That count leaves out Cs and Rb.", "The RbCl in the mixture lies 5 meV per atom below its usual form, which is in space group Fm-3m (COD 9009736).", "No moments survive from a start with parallel spins.", "The band gap is direct, at Γ."], "on_the_method": {"known_error": "On compounds with a large volume per atom in our tests, it missed measured formation enthalpies by 0.06 eV per atom and volumes by 1.7% on average. Its competing phases and elements may have used any of our builds. Put on one zero, their energies agreed within 0.13 meV per atom in nine of ten, but about one magnetic run in fifty ended in another state."}}, "run_times": {"relaxation_and_ground_state": ["The learned potential PET-MAD, first guess at the structure, which DFT may not use (12 atoms): 13 s on 4 vCPUs (AMD EPYC).", "r²SCAN+rVV10 single point (12 atoms, 24 k-points, spin-polarised): 8 s on 4 vCPUs (AMD EPYC).", "r²SCAN+rVV10 single point (12 atoms, 96 k-points): 5 s on 16 vCPUs (AMD EPYC).", "r²SCAN+rVV10 relaxation, 2 runs (12 atoms, 24 k-points): 3 s (2 steps) and 14 s (16 steps) on 16 vCPUs (AMD EPYC).", "r²SCAN+rVV10 single point with band energies (12 atoms, 24 k-points, bands at 68 k-points): 5 s on 16 vCPUs (AMD EPYC).", "r²SCAN+rVV10 single point with band energies (12 atoms, 24 k-points, bands at 5 k-points): 7 s on 4 vCPUs (AMD EPYC).", "Together these used 9.1 vCPU-minutes."]}}